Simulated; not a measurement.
{"formula": "GaP", "crystal": "GaP", "space_group": "F-43m", "property": "how much a point defect lowers the lattice thermal conductivity", "of": {"defect": "C on Ga's site", "site": "4a (0, 0, 0)", "charge": -1, "unpaired_electrons": 0, "guest's_distance_from_that_site_in_r²SCAN_Å": 0.84, "masses_amu": {"C": 12.0, "Ga": 69.7}, "1e20_per_cm3_as_percent_of_the_atoms": 0.2}, "series": ["Defects on Ga's site in GaP, at a charge of −1, as scatterers of heat", "C on Ga's site in GaP, at each charge, as a scatterer of heat", "C on Ga's site in different crystals, at a charge of −1, as a scatterer of heat"], "method": {"programs": "VASP 6.6.1 for the forces, phono3py 4.13 for three-phonon scattering and the Boltzmann equation, FourPhonon 1.3 for four-phonon scattering, and our own scripts for the sum over the three lowest branches, isotope scattering (by Tamura's formula), relaxations, force constants and T-matrix", "steps": ["The defect's spin and starting structure were taken from a separate search of ours in VASP, among several structures.", "It was relaxed in r²SCAN in supercells of 64 and 216 sites, and from r²SCAN's structure in HSE06 and in PBEsol in 64, each at that method's own lattice constants, in a uniform background charge. Since one k-point can distort a defect in the small supercell, r²SCAN relaxed it there with 4 symmetric ones, and the force that one alone then leaves was taken out of the other two methods' relaxations. Its distances and stretching constants are given for the large supercell in r²SCAN, and for the small one in the other two.", "In each of those, force constants were calculated for the guest and its first neighbours, and for any far-moved or spin-bearing atoms and their neighbours, by moves of ±0.02 Å, with symmetry used for equivalent atoms. In r²SCAN's small supercell that was done for the nearest 20 atoms, out to about the second neighbours, and every method takes the outer ones' part from there. HSE06 and PBEsol take the change from the small supercell to the large one from r²SCAN. Further out, to about 11 Å, the change in the force constants comes from the defect's strain and the pure crystal's third-order constants.", "Each phonon's rate of scattering is the T-matrix's, which holds to all orders for one defect in an endless crystal (after Mingo and others, 2010). It's averaged over the defect's orientations, multiplied by the concentration, and added to the phonon's other rates. A rate that is given for a frequency is a weighted mean over the phonons within about 12% of it, each scaled to it as the fourth power (or within about 20% and as the square, for the pure crystal's). So near a sharp resonance it can be far from the rate at that very frequency. Mass and bonds interfere, so their separate parts don't add up to the whole. A resonance here is a frequency at which one scattering channel's phase shift rises through an odd multiple of π/2, where that channel scatters as strongly as it can. It may be sharp or very broad, and is counted only if the shift goes on by at least 0.1π before it falls back. The shifts are found with the crystal's spectrum smoothed over about 0.2% of its highest frequency, so a resonance that needs a sharper feature of that spectrum, such as a flat band's edge, isn't counted. In 200 tests on coarser grids of frequencies and wavevectors, 96% gave the same result within 3%. In the others the lowest resonance moved by up to 60%, or was found on only one grid.", "The pure crystal was relaxed in each method, at 0 K and with no thermal expansion. HSE06's was relaxed in r²SCAN with the hybrid's change in the forces and stress added, as found in a supercell of 64 atoms.", "Its harmonic force constants come from moving each atom by ±0.02 Å, in r²SCAN in a supercell of 216 atoms. HSE06's and PBEsol's are those, plus the method's own difference from r²SCAN in 64 atoms. Each supercell has one k-point, away from Γ, and a cutoff of 420 eV. The host's Ga has its d shell in the PAW core. The dipoles' long-range part has VASP's Born charges in PBEsol, and the electronic permittivity in r²SCAN from our DFT code. It's multiplied by 1.02 in HSE06 and 0.89 in PBEsol, as fitted to their distant force constants.", "Its third- and fourth-order constants were fitted to the forces in small, randomly shaken supercells, in r²SCAN and in PBEsol. HSE06 has no fit of its own. It takes r²SCAN's, with the third order multiplied by 1.01, the ratio of the two methods' cubic forces in one shaken supercell.", "The conductivity is the lattice's alone, with three-phonon, four-phonon and natural isotope scattering, and is a mean over directions unless one is named. Relaxation times were summed over a mesh of 29,791 wavevectors, except in the three lowest branches, which our own script summed over 6,000 distinct ones that crowd towards Γ. There the three- and four-phonon rates are interpolated, with the three-phonon ones near Γ calculated on meshes two and four times as fine. For longer waves than were calculated, both are taken to fall as the square of the frequency. What the full solution of the Boltzmann equation adds to the relaxation times' result was taken from a mesh of 9,261 wavevectors, and the tunnelling between branches was added."], "known_error": "This method missed our pass mark against measurements at 300 K. For 11 impurities that give few free carriers, r²SCAN's added thermal resistivity is typically off by a factor of 1.6, either way, where the mark was 1.5. The worst three are off by 2.5 to 3, and the conductivity itself typically by 22%. Of 21 pairs of their samples that differ clearly, 15 are in the right order. A twelfth impurity gave no result. It's much worse for dopants that give free carriers. For five in Si, 3C-SiC and GaN, the measured added resistivity is typically four times r²SCAN's, and can be far more, probably because the carriers' own scattering is left out. So these values aren't those of a crystal with that many free carriers. The change in the force constants is cut off beyond the nearest atoms, in every method alike. Against r²SCAN's own forces for a frozen sound wave, on ten dopants, that put the bonds' part of the scattering off by about 10% in the middle of the acoustic band, and by a typical factor of 1.5 (2.7 at worst) at the lowest frequencies tested, either way. Against published calculations of 12 defects, r²SCAN's added resistivity is within 40% for nine. For three shallow dopants it's about two to four times smaller than theirs, which we haven't explained."}, "results": {"r²SCAN": {"mean_conductivity_at_300_K_without_free_carriers_W_per_m_K": {"pure": 103, "1e17 per cm³": 102, "1e18 per cm³": 99.8, "1e19 per cm³": 81.6, "1e20 per cm³": 41.0, "1e21 per cm³": 16.6}, "defects_per_cm3_that_lower_it_by": {"a tenth": 4e+18, "half": 5.5e+19}, "with_1e20_defects_per_cm3": {"fall_at_300_K_percent": 60, "added_thermal_resistivity_at_300_K_m_K_per_kW": 15, "conductivity_at_300_K_with_part_of_the_scattering_W_per_m_K": {"the change of mass alone": 70.7, "the change of the bonds alone": 41.9}, "other_conductivities_W_per_m_K": {"at 200 K": {"pure": 173, "with_defects": 57.8}, "at 400 K": {"pure": 71.1, "with_defects": 32.6}, "at 600 K": {"pure": 42.1, "with_defects": 23.6}, "with boundaries that limit free paths to 20 nm, at 300 K": {"pure": 8.03, "with_defects": 5.9}, "with boundaries that limit free paths to 100 nm, at 300 K": {"pure": 22.3, "with_defects": 12.1}, "with boundaries that limit free paths to 1000 nm, at 300 K": {"pure": 58.9, "with_defects": 23.5}}, "below_which_half_of_the_heat_is_carried_by_relaxation_times_at_300_K": {"frequency_THz": {"pure": 2.1}, "free_path_nm": {"pure": 770}}, "mean_scattering_rates_of_phonons_at_300_K_per_ns": {"0.5 THz": {"by_the_defects": 0.021, "by_their_mass_alone": 0.0061, "by_their_bonds_alone": 0.015, "in_the_pure_crystal": 0.77}, "1 THz": {"by_the_defects": 0.39, "by_their_mass_alone": 0.1, "by_their_bonds_alone": 0.31, "in_the_pure_crystal": 5.0}, "1.5 THz": {"by_the_defects": 2.8, "by_their_mass_alone": 0.54, "by_their_bonds_alone": 2.5, "in_the_pure_crystal": 3.6}, "2 THz": {"by_the_defects": 18, "by_their_mass_alone": 1.9, "by_their_bonds_alone": 18, "in_the_pure_crystal": 3.9}, "3 THz": {"by_the_defects": 59, "by_their_mass_alone": 15, "by_their_bonds_alone": 55, "in_the_pure_crystal": 28}, "4 THz": {"by_the_defects": 91, "by_their_mass_alone": 63, "by_their_bonds_alone": 76, "in_the_pure_crystal": 160}}}, "lowest_resonance": "none up to 4.2 THz, below which over 90% of the pure crystal's heat is carried", "the_guest's_neighbours": [{"to": "3 P", "distance_Å": 1.82, "stretching_constant_eV_per_Å2": 11.0}, {"to": "1 P", "distance_Å": 3.13, "stretching_constant_eV_per_Å2": 0.9}], "Ga's_neighbours_in_the_pure_crystal": [{"to": "4 P", "distance_Å": 2.37, "stretching_constant_eV_per_Å2": 6.4}], "principal_stiffnesses_against_moving_that_atom_alone_eV_per_Å2": {"C": [3.8, 21.8, 21.8], "Ga in the pure crystal": [10.9, 10.9, 10.9]}}, "HSE06": {"mean_conductivity_at_300_K_without_free_carriers_W_per_m_K": {"pure": 113, "1e17 per cm³": 113, "1e18 per cm³": 109, "1e19 per cm³": 87.7, "1e20 per cm³": 42.9, "1e21 per cm³": 17.5}, "defects_per_cm3_that_lower_it_by": {"a tenth": 3.5e+18, "half": 4.8e+19}, "with_1e20_defects_per_cm3": {"fall_at_300_K_percent": 62, "added_thermal_resistivity_at_300_K_m_K_per_kW": 14, "conductivity_at_300_K_with_part_of_the_scattering_W_per_m_K": {"the change of mass alone": 75.9, "the change of the bonds alone": 44.3}, "other_conductivities_W_per_m_K": {"at 200 K": {"pure": 189, "with_defects": 60.7}, "at 400 K": {"pure": 78.3, "with_defects": 34.3}, "at 600 K": {"pure": 46.7, "with_defects": 25.0}, "with boundaries that limit free paths to 20 nm, at 300 K": {"pure": 8.41, "with_defects": 6.07}, "with boundaries that limit free paths to 100 nm, at 300 K": {"pure": 23.6, "with_defects": 12.4}, "with boundaries that limit free paths to 1000 nm, at 300 K": {"pure": 63.2, "with_defects": 24.0}}, "below_which_half_of_the_heat_is_carried_by_relaxation_times_at_300_K": {"frequency_THz": {"pure": 2.1}, "free_path_nm": {"pure": 840}}, "mean_scattering_rates_of_phonons_at_300_K_per_ns": {"0.5 THz": {"by_the_defects": 0.02, "by_their_mass_alone": 0.0059, "by_their_bonds_alone": 0.014, "in_the_pure_crystal": 0.75}, "1 THz": {"by_the_defects": 0.37, "by_their_mass_alone": 0.097, "by_their_bonds_alone": 0.29, "in_the_pure_crystal": 4.4}, "1.5 THz": {"by_the_defects": 2.7, "by_their_mass_alone": 0.52, "by_their_bonds_alone": 2.3, "in_the_pure_crystal": 3.4}, "2 THz": {"by_the_defects": 17, "by_their_mass_alone": 1.8, "by_their_bonds_alone": 18, "in_the_pure_crystal": 3.5}, "3 THz": {"by_the_defects": 60, "by_their_mass_alone": 14, "by_their_bonds_alone": 55, "in_the_pure_crystal": 24}, "4 THz": {"by_the_defects": 90, "by_their_mass_alone": 63, "by_their_bonds_alone": 73, "in_the_pure_crystal": 120}}}, "lowest_resonance": "none up to 4.2 THz, below which over 90% of the pure crystal's heat is carried", "the_guest's_neighbours": [{"to": "3 P", "distance_Å": 1.83, "stretching_constant_eV_per_Å2": 11.5}, {"to": "1 P", "distance_Å": 3.11, "stretching_constant_eV_per_Å2": 0.8}], "Ga's_neighbours_in_the_pure_crystal": [{"to": "4 P", "distance_Å": 2.37, "stretching_constant_eV_per_Å2": 6.7}], "principal_stiffnesses_against_moving_that_atom_alone_eV_per_Å2": {"C": [4.2, 23.2, 23.2], "Ga in the pure crystal": [11.3, 11.3, 11.3]}}, "PBEsol": {"mean_conductivity_at_300_K_without_free_carriers_W_per_m_K": {"pure": 98.3, "1e17 per cm³": 97.9, "1e18 per cm³": 94.9, "1e19 per cm³": 75.4, "1e20 per cm³": 37.5, "1e21 per cm³": 15.6}, "defects_per_cm3_that_lower_it_by": {"a tenth": 3.2e+18, "half": 4.7e+19}, "with_1e20_defects_per_cm3": {"fall_at_300_K_percent": 62, "added_thermal_resistivity_at_300_K_m_K_per_kW": 17, "conductivity_at_300_K_with_part_of_the_scattering_W_per_m_K": {"the change of mass alone": 67.0, "the change of the bonds alone": 38.4}, "other_conductivities_W_per_m_K": {"at 200 K": {"pure": 168, "with_defects": 53.2}, "at 400 K": {"pure": 66.4, "with_defects": 29.7}, "at 600 K": {"pure": 38.3, "with_defects": 21.3}, "with boundaries that limit free paths to 20 nm, at 300 K": {"pure": 8.13, "with_defects": 5.76}, "with boundaries that limit free paths to 100 nm, at 300 K": {"pure": 22.0, "with_defects": 11.3}, "with boundaries that limit free paths to 1000 nm, at 300 K": {"pure": 56.3, "with_defects": 20.9}}, "below_which_half_of_the_heat_is_carried_by_relaxation_times_at_300_K": {"frequency_THz": {"pure": 2.0}, "free_path_nm": {"pure": 760}}, "mean_scattering_rates_of_phonons_at_300_K_per_ns": {"0.5 THz": {"by_the_defects": 0.031, "by_their_mass_alone": 0.0074, "by_their_bonds_alone": 0.024, "in_the_pure_crystal": 0.88}, "1 THz": {"by_the_defects": 0.61, "by_their_mass_alone": 0.12, "by_their_bonds_alone": 0.52, "in_the_pure_crystal": 3.4}, "1.5 THz": {"by_the_defects": 4.9, "by_their_mass_alone": 0.67, "by_their_bonds_alone": 4.7, "in_the_pure_crystal": 3.5}, "2 THz": {"by_the_defects": 38, "by_their_mass_alone": 2.6, "by_their_bonds_alone": 41, "in_the_pure_crystal": 5.6}, "3 THz": {"by_the_defects": 72, "by_their_mass_alone": 25, "by_their_bonds_alone": 69, "in_the_pure_crystal": 32}, "4 THz": {"by_the_defects": 97, "by_their_mass_alone": 63, "by_their_bonds_alone": 88, "in_the_pure_crystal": 110}}}, "lowest_resonance": "none up to 4 THz, below which over 90% of the pure crystal's heat is carried", "the_guest's_neighbours": [{"to": "3 P", "distance_Å": 1.83, "stretching_constant_eV_per_Å2": 11.1}, {"to": "1 P", "distance_Å": 3.06, "stretching_constant_eV_per_Å2": 0.6}], "Ga's_neighbours_in_the_pure_crystal": [{"to": "4 P", "distance_Å": 2.37, "stretching_constant_eV_per_Å2": 6.5}], "principal_stiffnesses_against_moving_that_atom_alone_eV_per_Å2": {"C": [3.3, 21.8, 21.8], "Ga in the pure crystal": [10.6, 10.6, 10.6]}}}, "agreement": "At 300 K, 1e20 of these defects per cm³ lower the mean conductivity by 60% in r²SCAN, 62% in HSE06 and 62% in PBEsol. So the methods agree closely on the added resistivity, whose largest value is 1.14 times the smallest. Beside that of the Ga that it replaces, the guest's mean stiffness is 44% higher in r²SCAN, 49% higher in HSE06 and 47% higher in PBEsol. In every method the change of the bonds alone scatters more than that of mass. None of them has a resonance in the range that was searched.", "structure": {"host": {"cell_in_Å": {"r²SCAN": {"a": 5.467}, "HSE06": {"a": 5.463}, "PBEsol": {"a": 5.474}}, "sites_in_r²SCAN": [["Ga", "4a", 0.0, 0.0, 0.0], ["P", "4c", 0.25, 0.25, 0.25]], "starting_structure": "a measured one from the Crystallography Open Database"}, "the_guest's_place_in_r²SCAN_as_fractions_of_the_cell": [0.912, 0.912, 0.911], "nearby_atoms_in_r²SCAN_in_Å_from_the_guest_with_x_along_a_and_y_in_the_plane_of_a_and_b": [["C", 0.0, 0.0, 0.0], ["P", -0.77, 1.47, -0.76], ["P", 1.47, -0.77, -0.76], ["P", -0.76, -0.76, 1.48], ["P", 1.8, 1.8, 1.82], ["Ga", -2.26, 0.44, -2.25], ["Ga", 0.44, -2.26, -2.25], ["Ga", -2.26, -2.26, 0.45], ["Ga", 0.5, 3.08, -2.11], ["Ga", 3.08, -2.12, 0.51], ["Ga", 3.08, 0.5, -2.11], ["Ga", -2.12, 3.08, 0.51], ["Ga", 0.51, -2.12, 3.08], ["Ga", -2.12, 0.51, 3.08], ["P", -3.65, -0.92, -0.91], ["P", -0.92, -3.65, -0.91], ["P", -0.92, -0.92, -3.64]]}, "notes": {"on all the methods": ["These values are for this defect alone, spread at random, with no clusters or precipitates. The higher concentrations may be far more than the crystal can dissolve.", "A charged defect comes with free carriers or with other defects that balance its charge, and their own scattering is left out, as is any heat that carriers conduct. For a shallow dopant, the free carriers can scatter more than the dopant does.", "The charge's pull on the ions is included only within the supercell. In 16 tests in r²SCAN, carrying it on to 11 Å by Coulomb's law typically raised the added resistivity by about 10% (from −4 to +21%), so it's probably a little low here, unless other charges screen that pull. The rates at the lowest frequencies typically rose by half, and at most nearly threefold, while some others fell. In 56 more tests it moved the lowest resonance by over 10% in about a tenth, and at most by a factor of two.", "In r²SCAN the guest has moved 0.8 Å off the site of the Ga that it replaces, so it isn't a plain substitution.", "Spin–orbit coupling is left out.", "In r²SCAN, the added resistivity at 1e20 per cm³ changes by 0.1% without the finest mesh of wavevectors, by relaxation times, and by 12% if the second neighbours' own force constants come from the strain alone.", "In the small supercell, one k-point leaves a force of up to 0.33 eV/Å in r²SCAN on the structure that was relaxed with several. So the defect feels its periodic images strongly there, and the other methods' differences from r²SCAN are less sure.", "The pure crystal's own force constants and scattering rates were calculated once beforehand, in 113 core-hours, which the runs below leave out.", "VASP prints its BRMIX warning once in a charged cell's first, rough run, since that starts from neutral atoms' density. That one is harmless."]}, "run_times": ["r²SCAN relaxation in VASP, 2 runs (64 to 216 atoms): 602 to 902 s each on 32 vCPUs (AMD EPYC).", "r²SCAN relaxation in VASP (64 atoms): 75 s on 16 vCPUs (AMD EPYC).", "r²SCAN force constants in VASP (64 atoms): 1,193 s on 16 vCPUs (Intel Xeon).", "the change in the force constants, and the supercell's stability, 4 runs: 1 to 2 s each on 4 vCPUs (AMD EPYC).", "r²SCAN force constants in VASP, 5 runs (216 atoms): 982 to 2,836 s each on 32 vCPUs (AMD EPYC).", "the T-matrix, and the Boltzmann equation in phono3py, 3 runs: 375 to 471 s each on 16 vCPUs (AMD EPYC).", "the scattering's phase shifts, for any resonances, 3 runs: 83 to 100 s each on 16 vCPUs (AMD EPYC, Intel Xeon).", "HSE06 relaxation in VASP (64 atoms): 499 s on 16 vCPUs (AMD EPYC).", "HSE06 force constants in VASP, 2 runs (64 atoms): 600 to 1,985 s each on 16 vCPUs (AMD EPYC, Intel Xeon).", "PBEsol relaxation in VASP (64 atoms): 54 s on 16 vCPUs (AMD EPYC).", "PBEsol force constants in VASP (64 atoms): 442 s on 16 vCPUs (Intel Xeon)."]}